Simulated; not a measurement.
{"film": "amorphous In–Sn oxide (In:Sn = 5:1)", "defect": "a proton", "series": "Protons in whole cells of amorphous oxides, from film to film", "method": "Plane-wave PAW DFT in our DFT code, at the one k-point (¼, ¼, ¼) and at the film's own fixed lattice. r²SCAN found the structures, with the middle of a smooth cutoff at 330 eV in the searches and then at 540 eV. HSE06, DD-PBE0 and HISS are single points at those structures, at 510 eV. DD-PBE0 has 1/ε∞ = 0.242 of exact exchange, by the film's calculated ε∞, and HISS is a double range-separated hybrid. An even number of electrons was relaxed without spin, and then tested for a lower magnetic state in r²SCAN, but not in the hybrids. \"HSE06, relaxed\" has each structure converged again in HSE06. The search alone was at the k-point (½, ½, ½). A site is named by the metals about its O in the perfect film. The proton was relaxed from three starts on every O, and from more on the lower ones, with no anneal of the film. The hydride was relaxed in holes throughout the cell, and again about the lowest. A minimum or a hop wasn't kept if its atoms that move over 0.5 Å are 20 or more, and form a chain across the cell, and so join their own images. A glass can relax for good when it's disturbed. So at low or limiting minima the defect was undone and the film relaxed, and any gain of over 0.05 eV was added back there, and at each minimum that is nearer to that film than to the first. That test can miss a gain, so a low site may still owe some of its depth to one. It can also find a gain that a form hadn't taken, which puts that form too high. At −1, H was also searched throughout the cell as a hydroxyl beside two electrons that metals trap, mostly by drawing two metals together as the O between them made way, or by making room for a lone pair on any Sn, Sb or Ge. That search was at (¼, ¼, ¼), and passed over any form whose undoing left the glass itself lower. Each such form has its own correction for images. It had no hops, so how fast it arises is unknown. The table's energies are r²SCAN single points at 540 eV on the search's structures. An O's lowest minimum may also be one that the search for hops came upon, and the low sites were searched hardest. The cell's lowest were relaxed again at 540 eV. A formation energy has the Fermi level at the same method's conduction edge, with the atoms at rest, counts O from ½O₂ and H from ½H₂, and has Kumagai and Oba's correction for a charge's images, as the mean over the cell's converged structures at that charge. The level is the Fermi level at which the lowest forms that were found at the two charges tie, wherever they lie in the cell. It's counted from that edge, so one in the gap is negative. Lengths, charges and harmonic wavenumbers are r²SCAN's. A metal counts as bonded to O and to H within 2.65 and 2.45 Å for In and 2.6 and 2.35 Å for Sn. A bond to O is broken or made if it passes that by 0.15 Å on both sides.", "film's_making": "The film is modelled by 6 cubic and periodic cells of 155 atoms, with no surface and no hydrogen of their own. They're fully oxidised (In at +3, Sn at +4), so no cation dopes them, and they have no carriers. A learned potential cooled each from a melt, at 30 K/ps from 1,900 to 700 K, at no pressure. Its cations began mixed at random, and cells so small can't show whether they would separate. 3 more of this film's cells were dropped for beginning to crystallise. r²SCAN relaxed the cells to zero pressure, though a cube keeps a shear stress, mostly of 1 to 2 GPa, and aged them: it put a vacancy (neutral, and +2) or a proton at each O, or a hydride beside each metal atom, relaxed, undid that and relaxed again, and kept forms that were over 0.04 eV lower with no O–O or metal–metal bond. A wider search can still find lower ones. A sputtered or ALD film isn't made so, and its structure may differ.", "known_errors": "The following tests are of the same methods in amorphous In–Ga–Zn oxides, and not in this film. In six cells of different compositions, r²SCAN's search for the proton went on with more starts at every O and about 70% more hops, which lowered the lowest site in one, by 0.06 eV. An anneal by a learned potential, of 32 ps at up to 900 K, then led to a deeper site in two, by 0.12 and 0.18 eV (9 and 15% of the long-range barrier), or in all six, by up to 0.5, if changes that span the cell count. None of those cells was of lowered density. Some of a site's depth in a hybrid may be a gain of the film's that r²SCAN lacks. The remaining tests were of defects at single sites in such films. Forms in five compositions were relaxed again in cells eight times as large, in r²SCAN at the lower cutoff and with no new search. Some bare vacancies then gave their electrons to the band, and fell by 0.4 to 1.5 eV (30% of r²SCAN's gap or more), so the small cell can hold forms that a film wouldn't. They were all three neutral ones whose filled level lay within 0.3 eV of the conduction edge, three of 13 from there to 0.7, and seven of nine at +1 within 0.6, but none of 13 deeper forms. With electrons kept at the defect, 39 levels moved by 0.05 eV (root mean square; 4% of that gap), and 81 formation energies by 0.06, but 20 others, in which more than five atoms move over 0.5 Å, by 0.18 (15%). At the same structures, 16 r²SCAN levels differed in VASP by 0.04 eV, and 40 formation energies by 0.07 (root mean squares; 3 and 5% of the gap). From each method's conduction edge, 29 levels lay on average 0.57 eV higher in r²SCAN than in the RPA with G₀W₀'s edge, and 0.40 higher in HSE06 (19 and 14% of G₀W₀'s gap). DD-PBE0's and HISS's differed from the RPA's by 2 and 5% of it (root mean squares), though their gaps are 17% wider. Those tests were made before the hydroxyl was searched at −1. With about twice the starts its energy stayed within 0.05 eV at 17 of 24 sites, fell at six, by up to 0.3 eV (about 25% of r²SCAN's gap), and rose at one, by 0.4. A site then also starts from the whole cell's other minima, which lowered about one in eight, by a median of 0.3 eV and up to 1.2. Others may be missed by as much. In cells eight times as large, 20 forms with two electrons trapped beside one H were relaxed again too. Five of the nine whose filled level lay over r²SCAN's conduction edge or within 0.3 eV of it gave them to the band, but none of 11 deeper ones. With their electrons kept, their levels moved by 0.05 eV (root mean square; 3% of r²SCAN's gap). With the hydroxyl, 13 r²SCAN levels differed in VASP by 0.02 eV (2% of the gap), and 11 lay on average 0.57 eV over the RPA's, HSE06's 0.36 over, DD-PBE0's 0.04 under and HISS's 0.06 over (19, 12, 1 and 2% of G₀W₀'s gap). The correction for images puts its whole charge at the H, which by a model of two point charges lowers its level by about 0.02 eV.", "lab_check": "Nothing that this method gives for defects in this film has been checked against measurements. Against six measured amorphous oxides with Sn or Mg, HSE06's gaps were on average 31% too narrow, and HISS's and DD-PBE0's 12 and 15% off (root mean squares). What follows is of the same method in oxides of In, Ga and Zn alone. We found no measured thermodynamic level or formation energy of this defect in an amorphous film, so those and their trends with composition are unchecked. r²SCAN and HSE06 make H a shallow donor in crystalline ZnO, In₂O₃ and β-Ga₂O₃, as H or muonium is observed to be, while DD-PBE0 and HISS put its (+1/−1) level 0.3 eV under β-Ga₂O₃'s conduction edge. In dense amorphous InGaZnO₄ each method makes the lowest H⁺ stabler than the lowest H⁻ up to the conduction edge, in all eight cells, and in HSE06 no neutral atom was stable at any of 58 sites, as measured carriers and muons imply. A hydroxyl beside two trapped electrons, which was searched after that check, is stabler than the cell's lowest H⁺ at the edge in one of them in DD-PBE0 and HISS, and in none in r²SCAN or HSE06. With no bar set, H⁻'s filled level there (at the 50 or so sites where it stood out from the valence band) was on average 27% shallower in HSE06 than a measured state that grows with H but may be OH's, and 3 to 6% deeper in HISS and DD-PBE0. Five of hydrogen's harmonic wavenumbers in crystalline ZnO and In₂O₃ were 5.3% from measured ones in r²SCAN (root mean square, with the stretches' anharmonicity taken out), which just misses our bar of 5%. HSE06's gap of amorphous InGaZnO₄ is 21% under measured ones, and DD-PBE0's and HISS's are 8 to 9% over.", "cell": {"name": "cell 5", "atoms": "In50 Sn10 O95", "side_Å": 12.66, "film's_density_g/cm³": 6.92, "defects_per_cm³": "5e+20"}, "table_in_r²SCAN": {"columns": "the O and its metals; and at its lowest minimum, H's distances to that O and to the next in Å, the furthest move of an atom of the film in Å, and the energy. Energies are in eV, over the table's lowest.", "rows": ["60 In2Sn 1.067 1.39 0.3 0.81", "61 In2Sn 1.030 1.59 0.4 0.92", "62 In4 0.982 2.01 0.7 1.08", "63 In4 1.015 1.61 0.4 1.02", "64 In2Sn2 0.996 1.56 0.8 1.22", "65 In2Sn 0.978 1.93 0.3 0.68", "66 In2Sn 0.989 1.92 0.3 1.35", "67 In4 1.014 1.58 0.4 1.21", "68 In3 0.971 2.25 0.3 1.01", "69 InSn2 1.022 1.63 0.3 0.89", "70 In3Sn 1.024 1.60 0.6 1.68", "71 In3 0.978 2.17 0.6 1.05", "72 In2Sn 1.012 1.60 0.5 0.47", "73 In4 1.028 1.54 0.6 0.54", "74 In3Sn 1.017 1.48 0.5 1.05", "75 In2Sn 1.001 1.75 0.6 0.94", "76 In4 0.990 1.93 0.4 1.17", "77 In3Sn 0.973 1.98 1.9 0.58", "78 In3Sn 0.993 1.76 0.4 0.75", "79 In3Sn 0.970 2.02 1.1 1.16", "80 In4 0.995 1.74 0.5 1.15", "81 In4 0.981 1.79 0.4 0.88", "82 In2Sn 0.999 1.74 0.2 0.78", "83 In4 0.998 1.69 1.4 0.81", "84 In4 0.999 1.73 0.4 1.50", "85 In4 0.982 1.79 0.4 1.06", "86 In2Sn 0.987 1.92 0.2 0.85", "87 In4 0.976 2.23 1.1 0.80", "88 In3Sn 0.975 2.25 1.3 0.77", "89 In3 0.995 1.70 1.5 0.04", "90 In3Sn 1.034 1.51 0.3 0.63", "91 In3 0.974 2.33 0.2 0.56", "92 In2Sn 0.991 1.79 0.6 0.76", "93 In3 0.973 2.08 0.3 0.36", "94 In3Sn 1.010 1.63 1.0 1.49", "95 In4 0.990 1.88 0.7 0.91", "96 In4 1.027 1.58 0.9 0.19", "97 In4 1.000 1.74 0.4 1.29", "98 In4 1.050 1.39 0.6 0.83", "99 In2Sn 1.008 1.58 0.3 0.27", "100 In4 0.969 2.46 0.4 0.91", "101 In4 1.033 1.53 0.5 0.76", "102 In4 1.000 1.68 0.5 0.45", "103 In2Sn2 0.990 1.75 0.4 0.83", "104 In3Sn 1.000 1.63 0.7 0.53", "105 In3 0.986 1.94 0.2 1.00", "106 In4 1.033 1.52 0.5 1.46", "107 In4 0.984 1.72 0.3 1.05", "108 In2Sn 0.983 1.82 0.3 0.53", "109 In4 0.991 1.83 0.5 0.89", "110 In3 0.971 2.47 0.2 0.26", "111 In2Sn 0.993 1.63 0.7 0.73", "112 In2Sn 0.985 1.84 0.3 0.60", "113 In3 0.976 1.92 0.5 0.79", "114 In4 0.992 1.82 0.9 1.02", "115 In2Sn 0.987 2.11 0.2 0.82", "116 In4 0.999 1.78 0.6 1.67", "117 In4 1.011 1.70 0.9 0.91", "118 In4 1.038 1.51 0.5 1.36", "119 In2Sn 0.983 1.84 0.7 0.86", "120 In4 0.975 2.20 0.4 0.54", "121 In2Sn 1.016 1.50 0.6 0.14", "122 In3Sn 0.976 1.93 0.5 1.68", "123 Sn3 0.972 2.13 1.1 1.20", "124 In4 0.990 1.90 1.3 1.25", "125 In2Sn 1.051 1.44 0.3 0.37", "126 In3 0.969 2.28 0.6 0.65", "127 In3Sn 1.002 1.67 0.5 0.88", "128 In2Sn 0.991 1.81 0.3 0.91", "129 In2Sn2 0.989 1.90 0.5 0.95", "130 In2Sn 0.974 2.39 0.3 0.76", "131 In3 1.013 1.58 1.1 0.39", "132 In3Sn 0.996 1.72 0.6 1.06", "133 In2Sn 1.041 1.42 1.1 0.62", "134 In2Sn 0.998 1.79 0.8 0.41", "135 In2Sn 1.029 1.48 0.3 0.74", "136 In2Sn 1.053 1.48 0.3 0.78", "137 In3 1.014 1.60 0.6 0.79", "138 In4 0.980 2.06 0.5 1.03", "139 In4 0.991 1.62 0.7 0.66", "140 In3Sn 0.974 1.99 0.3 1.42", "141 In3Sn 1.034 1.51 0.6 1.00", "142 In3 0.973 2.29 0.2 0.57", "143 In3 0.972 2.39 0.6 0.52", "144 In3Sn 0.984 1.83 0.5 1.10", "145 In3Sn 0.975 2.06 0.4 0.74", "146 In4 0.993 1.78 0.8 0.00", "147 InSn2 1.013 1.66 0.3 1.07", "148 In2Sn 1.058 1.42 1.1 0.44", "149 In2Sn 1.014 1.53 1.2 0.82", "150 In3Sn 0.999 1.59 0.5 0.77", "151 In3 1.012 1.60 0.2 0.57", "152 In3Sn 1.004 1.78 0.8 0.74", "153 In4 0.995 1.68 0.6 0.64", "154 In4 1.000 1.66 0.8 0.92"], "mean_eV": 0.84, "standard_deviation_eV": 0.34, "mean_by_metals_eV": {"In3": "0.61 at 14 sites", "In2Sn": "0.69 at 25 sites", "In4": "0.94 at 32 sites", "In2Sn2": "1.00 at 3 sites", "In3Sn": "1.00 at 18 sites"}}, "cell's_gap_eV": {"r²SCAN": 1.1, "HSE06": 2.04, "DD-PBE0": 2.65, "HISS": 2.99, "HSE06, relaxed": 2.08}, "lowest_at_charge_+1": [{"site": "O 146 (In4)", "its_metals_in_the_perfect_film_(and_how_many_O_each_has)": "In at 2.11 Å (5 O), In at 2.23 Å (6 O), In at 2.24 Å (5 O), In at 2.53 Å (6 O)", "hydrogen_is": "a hydroxyl", "hydrogen": [{"nearest_O_Å": 0.993, "next_O_Å": 1.78, "between_those_O_Å": 2.76, "nearest_O's_metals": "In at 2.17 Å (5 O), In at 2.31 Å (6 O), In at 2.33 Å (6 O)", "Bader_charge_e": 0.62}], "H's_wavenumbers_cm⁻¹": [3178, 1112, 917], "film's_change": {"furthest_move": "In by 0.81 Å", "move_over_0.5_Å": "1 In", "bonds_broken": "2 In–O", "bonds_made": "2 In–O"}, "atoms_within_3.5_Å_xyz": "H 0.00 0.00 0.00; O 0.72 0.68 -0.05; O -1.12 -1.37 -0.19; In -1.56 -0.49 -2.12; In 1.20 1.18 2.18; In 0.25 2.58 -0.99; In 2.74 -0.44 -0.30; O -0.93 1.06 2.41; O -1.66 1.65 -1.79; O 1.18 -1.07 2.49; In -0.54 -2.22 2.14; O 2.05 -1.11 -2.20; O 3.10 0.66 1.47", "formation_energy_eV": {"r²SCAN": -1.77, "HSE06": -1.7, "DD-PBE0": -1.42, "HISS": -1.37, "HSE06, relaxed": -1.64}}, {"site": "O 89 (In3)", "its_metals_in_the_perfect_film_(and_how_many_O_each_has)": "In at 2.01 Å (5 O), In at 2.04 Å (5 O), In at 2.10 Å (5 O)", "hydrogen_is": "a hydroxyl", "hydrogen": [{"nearest_O_Å": 0.995, "next_O_Å": 1.7, "between_those_O_Å": 2.69, "nearest_O's_metals": "In at 2.04 Å (5 O), In at 2.08 Å (5 O)", "Bader_charge_e": 0.62}], "H's_wavenumbers_cm⁻¹": [3109, 1201, 920], "film's_change": {"furthest_move": "In by 1.47 Å", "move_over_0.5_Å": "2 In and 3 O", "bonds_broken": "4 In–O", "bonds_made": "4 In–O"}, "atoms_within_3.5_Å_xyz": "H 0.00 0.00 0.00; O 0.96 -0.13 0.24; O -1.63 0.40 -0.28; O -0.48 -2.41 0.18; In 1.95 1.61 -0.11; In 1.58 -1.98 -0.46; O 0.18 2.60 -0.63; In -2.16 -1.19 1.12; O -0.68 -1.09 2.59; In -1.58 2.38 0.52; In -1.94 0.36 -2.36; O -1.25 1.82 2.63", "formation_energy_eV": {"r²SCAN": -1.73, "HSE06": -1.54, "DD-PBE0": -1.27, "HISS": -1.13}, "notes": ["Converging it again in HSE06 moved an atom by 0.7 Å, to another structure, so that has no value."]}], "lowest_H⁻_at_charge_−1,_from_156_starts": [{"hydrogen_is": "H on metal", "hydrogen": [{"nearest_O_Å": 2.468, "its_metals": "Sn at 1.78 Å (4 O), In at 2.19 Å (5 O)", "Bader_charge_e": -0.38}], "H's_wavenumbers_cm⁻¹": [1603, 755, 581], "film's_change": {"furthest_move": "O by 1.30 Å", "move_over_0.5_Å": "1 O, 1 Sn and 1 In", "bonds_broken": "2 In–O and 2 Sn–O", "bonds_made": "3 In–O and 1 Sn–O"}, "atoms_within_3.5_Å_xyz": "H 0.00 0.00 0.00; Sn -0.83 -0.63 -1.44; In 1.73 1.24 0.49; O -1.42 -1.24 1.59; O 1.00 -1.19 -2.05; O 0.37 1.63 2.01; O -2.02 1.75 0.31; O -0.99 1.26 -2.36; O 2.94 -0.42 0.15; In -0.15 -0.14 3.04; O -2.82 -0.33 -1.12; O 1.84 1.90 -1.80; In -3.03 0.12 1.21", "formation_energy_eV": {"r²SCAN": 1.76, "HSE06": 1.67, "DD-PBE0": 1.39, "HISS": 1.24, "HSE06, relaxed": 1.59}}, {"hydrogen_is": "H on metal", "hydrogen": [{"nearest_O_Å": 1.743, "its_metals": "Sn at 1.69 Å (4 O)", "Bader_charge_e": -0.15}], "H's_wavenumbers_cm⁻¹": [1818, 634, 501], "film's_change": {"furthest_move": "O by 0.83 Å", "move_over_0.5_Å": "2 O and 1 Sn", "bonds_broken": "1 In–O and 2 Sn–O", "bonds_made": "1 In–O and 1 Sn–O"}, "atoms_within_3.5_Å_xyz": "H 0.00 0.00 0.00; Sn -0.18 0.56 -1.59; O -0.80 -0.05 1.55; O 1.90 0.86 -1.65; O -1.09 -2.22 -1.25; O -2.22 0.90 -1.56; In -2.35 1.32 1.10; In 0.61 1.04 2.83; O 2.18 -2.19 -0.13; O -1.34 2.86 0.09; O 1.06 2.63 1.52; Sn -1.04 -1.70 2.63; In 2.40 2.36 -0.04; O -0.43 -0.35 -3.34", "formation_energy_eV": {"r²SCAN": 1.75, "HSE06": 1.57, "DD-PBE0": 1.29, "HISS": 1.14, "HSE06, relaxed": 1.53}}], "level_(+1/−1)_with_H⁻_alone_at_−1,_from_the_conduction_edge_eV": {"r²SCAN": 1.76, "HSE06": 1.63, "DD-PBE0": 1.35, "HISS": 1.25, "HSE06, relaxed": 1.59}, "methods_agree_on_its_sign": true, "lowest_hydroxyls_beside_two_trapped_electrons_at_charge_−1,_from_362_starts": [{"hydrogen_is": "a hydroxyl", "hydrogen": [{"nearest_O_Å": 0.98, "next_O_Å": 1.7, "between_those_O_Å": 2.63, "nearest_O's_metals": "In at 2.18 Å (6 O), In at 2.32 Å (6 O), In at 2.38 Å (6 O)", "Bader_charge_e": 0.59}], "trapped_electrons": {"of_the_highest_filled_level": "Sn with 4 O has 20% (and gains 0.82 e), In with 4 O has 10% (and gains 0.32 e)", "closest_of_those_metals": "Sn–In at 2.92 Å, against 3.74 in the perfect film"}, "H's_wavenumbers_cm⁻¹": [3377, 1089, 793], "film's_change": {"furthest_move": "Sn by 1.54 Å", "move_over_0.5_Å": "1 Sn, 3 O and 1 In", "bonds_broken": "3 In–O and 3 Sn–O", "bonds_made": "2 In–O and 2 Sn–O"}, "atoms_within_3.5_Å_xyz": "H 0.00 0.00 0.00; O 0.20 -0.24 -0.93; O -0.69 0.89 1.27; Sn 1.39 1.34 1.64; In 0.40 1.74 -1.81; O 0.07 -2.20 1.33; O 2.54 0.04 0.55; In -2.54 -0.29 0.82; In -0.20 -2.58 -0.77; O 0.92 2.67 0.11; In 2.32 -0.89 -1.60; O -2.22 -2.10 -0.38; In -1.10 3.06 0.75; O -3.15 0.34 -1.29; O 0.86 -2.20 -2.49; O 2.62 1.16 -1.91; O -1.51 2.72 -1.55", "formation_energy_eV": {"r²SCAN": 1.02, "HSE06": 0.85, "DD-PBE0": 0.57, "HISS": 0.55, "HSE06, relaxed": 0.8}}], "that_level_with_the_lower_of_H⁻_and_a_hydroxyl_beside_two_trapped_electrons_eV": {"r²SCAN": 1.39, "HSE06": 1.27, "DD-PBE0": 0.99, "HISS": 0.96, "HSE06, relaxed": 1.22}, "methods_agree_on_that_one's_sign": true, "notes": ["The defect was undone at 47 minima of charge +1, and the film gained under 0.05 eV at each."], "run_times": ["rough r²SCAN relaxations of a search, in our DFT code, 172 runs (155 to 156 atoms): 118 to 2,998 s each on 4 vCPUs (AMD EPYC, Intel Xeon).", "r²SCAN single points at the search's sites, with the search for lower states, in our DFT code, 4 runs (156 atoms): 95 to 160 s each on one H100.", "r²SCAN relaxation and single point, in our DFT code, 9 runs (155 to 156 atoms): 200 to 409 s each on 8 vCPUs (AMD EPYC, Intel Xeon).", "single points in HSE06, DD-PBE0, HISS, with the search for lower states, in our DFT code, 23 runs (155 to 156 atoms): 36 to 81 s each on one H100.", "HSE06 relaxation and single point, in our DFT code, 9 runs (155 to 156 atoms): 21 to 36 s each on one H100.", "single points in r²SCAN, HSE06, DD-PBE0, HISS, with the search for lower states, in our DFT code (155 atoms): 112 s on one H100.", "single points in HSE06, with the search for lower states, in our DFT code (155 atoms): 33 s on one H100.", "the whole cell's rough r²SCAN force constants, by finite differences, in our DFT code, 19 runs (156 atoms): 117 to 205 s each on one H100.", "r²SCAN saddle search and single point, in our DFT code, 14 runs (156 atoms): 193 to 499 s each on 8 vCPUs (AMD EPYC, Intel Xeon).", "HSE06 saddle search and single point, in our DFT code, 14 runs (156 atoms): 26 to 44 s each on one H100.", "the molecule H₂ in each method, in our DFT code (2 atoms): 97 s on 8 vCPUs (AMD EPYC).", "r²SCAN force constants by finite differences, in our DFT code, 8 runs (156 atoms): 142 to 1,294 s each on 8 vCPUs (AMD EPYC, Intel Xeon)."]}